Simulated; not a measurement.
{"formula": "Mg4In15Ga", "space_group": "P4/mmm", "property": "plasma frequency and Fermi velocity", "method": {"name": "r²SCAN", "program": "The DFT code and BoltzTraP2 26.3.1", "known_error": "In our tests on 28 metals, its plasma frequencies missed the measured ones by 13% in the median and were mostly too high, most of all in the magnets Fe and FeSn, at 1.7 and 2.6 times the measured."}, "notes": ["BoltzTraP2 interpolated the bands from 5400 irreducible k-points. The sums over the Fermi surface are at 300 K, without spin–orbit coupling. The plasma frequency is Drude's, unscreened. All electrons are taken to have one mean free path λ, which isn't calculated. Correlations that make electrons heavier are left out."], "structure": {"cell": {"a": 4.588, "c": 23.094}, "sites": [["Mg", "2g", 0, 0, 0.2002], ["Mg", "2g", 0, 0, 0.4], ["In", "1c", 0.5, 0.5, 0], ["In", "2e", 0, 0.5, 0.5], ["In", "2h", 0.5, 0.5, 0.2003], ["In", "2h", 0.5, 0.5, 0.4002], ["In", "4i", 0, 0.5, 0.0997], ["In", "4i", 0, 0.5, 0.3002], ["Ga", "1a", 0, 0, 0]], "relaxed_in": "r²SCAN", "starting_structure": "a calculated one from the Alexandria database"}, "values": {"plasma_frequency_eV": 7.06, "rms_fermi_velocity_1e5_m_per_s": 11.4, "resistivity_times_mean_free_path_1e-16_ohm_m2": 12.0, "lowest_plasma_frequency_eV": 6.32, "highest_plasma_frequency_eV": 7.39, "resistivity_times_mean_free_path_along_best_axis_1e-16_ohm_m2": 10.9, "resistivity_times_mean_free_path_along_worst_axis_1e-16_ohm_m2": 15.1}, "ground_state": {"method": "r²SCAN", "program": "dft", "energy_above_hull_meV_per_atom": 38, "magnetic_order": "none"}, "notes_on_the_results": {"notes": ["The plasma frequency is 7.39 eV in the ab plane and 6.32 along c, with a root mean square of 7.06. On their own k-mesh, these sums have 0.36 states per eV and atom at the Fermi level.", "The resistivity times λ is 10.9 × 10⁻¹⁶ Ω m² in the ab plane and 15.1 along c, with a harmonic mean of 12.0."]}, "run_times": {"this_property": ["r²SCAN single point with band energies, 3 runs (20 atoms, 98 k-points): from 42 s (bands at 28 k-points) to 58 s (bands at 128 k-points) on 4 vCPUs, summing to 2.6 min.", "r²SCAN single point with band energies, 12 runs (20 atoms, 98 k-points): from 40 s (bands at 304 k-points) to 6.3 min (bands at 1,080 k-points) on 16 vCPUs, summing to 30 min.", "r²SCAN single point with band energies, 3 runs (20 atoms, 98 k-points): from 5 s (bands at 320 k-points) to 6 s (bands at 998 k-points) on one H100 GPU, summing to 17 s.", "BoltzTraP2, band interpolation and Boltzmann transport, 6 runs (20 atoms, 17 bands): from 7 s (28 irreducible k-points) to 56 s (1,995 irreducible k-points) on 4 vCPUs (AMD EPYC), summing to 2.4 min.", "BoltzTraP2, band interpolation and Boltzmann transport (20 atoms, 17 bands, 5,400 irreducible k-points): 3.3 min on 32 vCPUs (AMD EPYC).", "Together these used 10 vCPU-hours and 17 s of an H100."]}}